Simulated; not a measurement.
{"material": "amorphous SiO₂/largely crystalline HfO₂ with an oxide layer of 75% Gd and 25% Ge", "family": "dipole layers between amorphous silica and largely crystalline hafnia", "design": {"dopant": "Ge", "codopant": "Gd", "share": 75}, "added_cations_1e14_per_cm2": {"Gd": 5.44, "Ge": 1.81}, "method": "Learned potentials made this structure. NEP89 quenched the two films, and PET-MAD relaxed them, and then, with every mass set to 25 u, melted the middle of the stack at 5000 K, held it at 3200 K for 4.5 ps, cooled it to 1400 K in 9 ps and then to 100 K, and relaxed it. r²SCAN in VASP at 420 eV (PAW, Γ point, dipole correction) then relaxed it for up to 12 steps, towards 0.12 eV/Å. Atoms tagged 0 stayed where the potentials put them, and those tagged 2 moved as one body. A threshold shift is the vacuum step of a blank, which is the same stack with a layer of HfO₂, less this stack's. The learned potential is poor for open 4f shells, so it melted Y in place of Gd, and only the DFT relaxation tells the two apart. There Gd is trivalent, with its 4f electrons held in the core, so their levels are left out of the gap. Our DFT code has no PAW file of Eu, Gd or Yb with 4f in the core, so VASP calculated these cells. The undoped ones are our DFT code's.", "check_against_measurements": "This method missed its check: for six elements, differences between mean shifts were 0.32 V off, where 0.25 was allowed and predicting no change gives 0.44. That supports a large change's direction, and not its size. The other quantities are unchecked. Measured with Gd alone, in other stacks: about −0.35 V from a cap of unknown dose, though +0.11 V without the gate's silicon overlayer (Caraveo-Frescas et al., Applied Physics Letters, 2012). No measured shift was compared for Ge.", "limits": "There is no silicon channel, gate metal or fixed charge, and the layer was put at the interface by hand. The potentials have no explicit long-range electrostatics. PET-MAD's energies favour large dipoles more than r²SCAN's do, so it probably exaggerates differences between layers. The slab's free faces can set its gap. The melt's height is fixed by an assumed volume for each oxide, which the added thickness mostly repeats.", "note": "This is one small glass. Its step scatters from glass to glass by 0.6 to 1.2 V, depending on the layer, so only the mean of many is a prediction. A state's shares are of its weight inside VASP's PAW spheres, and another division would give other shares.", "zero_of_the_shifts": "The blank only adds HfO₂ to HfO₂, which should shift nothing, yet its vacuum step lies 0.26 ± 0.05 V from that of the stack with no layer, for an unknown cause. So the zero of these shifts is unsure by about that much, and those from the blank were mostly more negative than the measured ones.", "threshold_shift_of_all_cells_V": {"mean": -0.382, "standard_error": 0.074, "cells": 127, "mean_from_the_stack_with_no_layer": -0.122}, "r2SCAN": {"vacuum_step_hafnia_less_silica_eV": -1.555, "slab_gap_eV": 3.64, "highest_filled_state_shares": {"O": 0.93, "Si": 0.01, "Hf": 0.0, "Gd": 0.06, "Ge": 0.0}, "lowest_empty_state_shares": {"O": 0.15, "Si": 0.0, "Hf": 0.85, "Gd": 0.0, "Ge": 0.0}, "threshold_shift_V": 1.008, "largest_force_left_eV_per_angstrom": 0.234, "dopants": {"Gd": {"effective_coordination_number": 4.98, "oxygen_bond_angstrom": 2.281, "share_of_its_oxygens_on_Si": 0.52, "share_of_its_oxygens_on_Hf": 0.48}, "Ge": {"effective_coordination_number": 3.91, "oxygen_bond_angstrom": 1.76, "share_of_its_oxygens_on_Si": 0.12, "share_of_its_oxygens_on_Hf": 0.62}}, "Si_O_Si_bridges": 40, "oxygens_on_one_Si": 16, "O_O_bonds": 0}, "structure_from_the_learned_potentials": {"cell_angstrom": [10.5, 10.5, 29.0], "elements": "O O Si Si O O O O O Si O O O Si Si Si O O Si O Si O O Si O Si O Si O O O O O O O Si Si O Si O Si Si Si O O O Si Si O Si O O O O Si O O Si O O O O O O Si O O O O O Si O Hf O O O O Hf Hf Hf O O O O O Hf O Hf O Hf O O O O Hf Hf O O Hf O O O Hf Hf Hf O O O O Hf O O Hf O O Hf Hf O O O O O O O O Hf O Hf O O O O Hf O O O Hf Hf O Hf O O Hf O O O Gd O Gd O Gd Ge O Gd Ge O O O O O O Gd O O Gd", "tags": "010111000101001111101011001110110110000000100001010000011011101101010011221212221111212121112222121211121222112221121122122111121112122122211212111111111111111111111", "positions_angstrom": [[4.548, 9.423, 6.087], [9.841, 3.468, 9.179], [1.286, 8.733, 8.696], [0.604, 2.453, 9.589], [2.341, 3.152, 12.748], [3.862, 1.859, 10.843], [8.358, 1.677, 8.257], [8.595, 7.397, 7.55], [8.01, 4.345, 7.362], [3.602, 7.401, 12.296], [7.079, 8.586, 5.597], [10.442, 1.665, 10.825], [4.397, 6.359, 8.474], [4.321, 5.8, 6.977], [4.443, 0.424, 17.383], [3.126, 1.846, 12.295], [8.377, 8.033, 10.013], [5.959, 6.305, 15.52], [7.448, 5.719, 15.749], [0.946, 1.65, 8.239], [9.374, 7.199, 8.947], [2.76, 8.645, 8.008], [6.54, 1.474, 9.731], [8.765, 5.571, 12.96], [8.089, 6.135, 5.371], [7.242, 4.876, 6.018], [4.64, 0.24, 15.752], [3.574, 2.818, 9.581], [3.611, 6.701, 16.774], [6.336, 0.711, 5.115], [5.638, 1.39, 17.873], [3.283, 8.842, 11.56], [6.229, 2.314, 7.154], [4.913, 2.891, 15.336], [1.988, 3.288, 9.824], [0.662, 1.818, 6.628], [0.393, 9.435, 6.021], [3.767, 2.085, 8.089], [6.037, 2.273, 5.557], [2.039, 2.406, 6.052], [8.977, 3.139, 7.826], [6.831, 1.205, 8.155], [1.892, 9.618, 11.544], [0.237, 0.528, 5.722], [6.647, 10.227, 7.534], [4.456, 2.57, 5.416], [3.451, 2.866, 6.672], [5.056, 1.466, 14.681], [1.895, 8.942, 5.58], [4.848, 5.705, 9.873], [9.952, 2.892, 6.543], [6.951, 3.549, 5.045], [3.434, 4.455, 6.954], [9.718, 8.455, 5.428], [8.378, 7.651, 5.963], [4.506, 4.127, 9.768], [2.923, 1.007, 17.635], [3.227, 8.516, 6.434], [2.163, 6.784, 12.708], [7.243, 4.351, 16.622], [1.989, 0.658, 12.117], [3.613, 6.975, 6.107], [4.193, 6.391, 11.156], [6.435, 5.948, 9.888], [6.135, 9.835, 6.037], [8.293, 6.765, 16.72], [0.512, 7.299, 8.873], [8.814, 1.654, 12.891], [0.296, 9.447, 7.634], [5.799, 5.492, 6.411], [7.773, 6.566, 10.508], [1.339, 9.6, 10.032], [1.41, 0.052, 22.425], [5.245, 8.806, 21.946], [7.019, 9.107, 15.592], [0.042, 0.055, 23.898], [8.18, 1.968, 19.202], [9.248, 1.801, 23.525], [1.41, 7.052, 22.424], [9.248, 8.8, 23.528], [9.409, 10.022, 18.821], [7.649, 6.36, 12.084], [0.707, 9.203, 12.566], [2.406, 9.044, 15.522], [5.29, 7.054, 23.904], [8.448, 9.111, 17.107], [8.102, 0.051, 23.953], [4.754, 5.053, 19.951], [2.522, 1.802, 22.141], [7.66, 6.211, 18.67], [4.202, 2.923, 19.481], [7.066, 8.302, 18.359], [0.043, 7.054, 23.898], [8.102, 3.552, 23.952], [3.995, 8.8, 23.529], [6.659, 7.052, 22.43], [2.89, 5.002, 19.139], [10.495, 5.307, 21.941], [10.426, 0.627, 13.164], [7.77, 1.802, 22.142], [1.299, 7.021, 20.287], [10.27, 8.883, 16.288], [6.119, 1.906, 19.723], [1.41, 3.552, 22.424], [2.616, 7.019, 18.414], [8.102, 7.051, 23.955], [5.291, 0.053, 23.902], [7.771, 5.303, 22.141], [0.702, 0.789, 14.969], [1.321, 10.235, 16.556], [7.773, 8.801, 22.142], [5.291, 3.553, 23.904], [3.994, 5.301, 23.53], [9.366, 7.14, 19.492], [8.95, 4.644, 18.896], [3.995, 1.8, 23.531], [5.594, 8.63, 19.697], [6.584, 6.901, 20.35], [10.496, 8.806, 21.941], [5.244, 5.306, 21.947], [4.101, 7.219, 19.75], [0.042, 3.553, 23.896], [2.85, 3.552, 23.952], [4.571, 9.426, 18.022], [5.745, 5.43, 18.328], [10.05, 1.444, 19.773], [0.452, 1.902, 18.113], [6.66, 0.051, 22.43], [6.317, 10.477, 20.317], [0.944, 3.441, 20.137], [8.088, 5.235, 14.37], [2.85, 0.051, 23.953], [0.185, 8.765, 19.779], [10.495, 1.806, 21.939], [2.524, 8.802, 22.138], [0.981, 0.083, 20.357], [9.246, 5.301, 23.526], [6.659, 3.552, 22.43], [5.244, 1.807, 21.946], [0.076, 5.388, 19.717], [2.489, 3.811, 16.836], [2.849, 7.051, 23.951], [2.37, 2.928, 18.628], [2.522, 5.302, 22.14], [9.366, 4.278, 12.19], [4.138, 1.25, 13.38], [0.744, 7.872, 14.379], [8.999, 5.796, 9.708], [8.692, 2.779, 17.107], [1.562, 8.786, 18.303], [8.342, 2.396, 11.001], [7.77, 0.0, 14.74], [9.062, 9.762, 13.836], [4.739, 8.248, 15.548], [1.058, 4.789, 16.368], [8.418, 0.614, 16.321], [10.03, 6.512, 13.235], [6.548, 1.073, 14.154], [4.531, 7.7, 13.539], [10.194, 3.82, 16.068], [1.445, 5.71, 14.967], [4.75, 4.721, 16.446], [0.867, 5.837, 17.825], [6.437, 3.768, 20.384], [1.115, 4.899, 12.868]]}, "structure_after_r2SCAN": {"cell_angstrom": [10.5, 10.5, 29.0], "elements": "O O Si Si O O O O O Si O O O Si Si Si O O Si O Si O O Si O Si O Si O O O O O O O Si Si O Si O Si Si Si O O O Si Si O Si O O O O Si O O Si O O O O O O Si O O O O O Si O Hf O O O O Hf Hf Hf O O O O O Hf O Hf O Hf O O O O Hf Hf O O Hf O O O Hf Hf Hf O O O O Hf O O Hf O O Hf Hf O O O O O O O O Hf O Hf O O O O Hf O O O Hf Hf O Hf O O Hf O O O Gd O Gd O Gd Ge O Gd Ge O O O O O O Gd O O Gd", "tags": "010111000101001111101011001110110110000000100001010000011011101101010011221212221111212121112222121211121222112221121122122111121112122122211212111111111111111111111", "positions_angstrom": [[4.548, 9.423, 6.087], [9.942, 3.563, 9.05], [1.286, 8.733, 8.696], [0.704, 2.623, 9.51], [2.444, 2.624, 13.012], [3.623, 1.638, 10.808], [8.358, 1.677, 8.257], [8.595, 7.397, 7.55], [8.01, 4.345, 7.362], [3.424, 6.807, 12.314], [7.079, 8.586, 5.597], [10.715, 2.044, 10.906], [4.397, 6.359, 8.474], [4.321, 5.8, 6.977], [4.329, -0.649, 17.288], [3.043, 1.333, 12.319], [8.403, 8.0, 10.064], [5.666, 5.294, 15.507], [7.2, 4.809, 15.673], [0.946, 1.65, 8.239], [9.375, 7.175, 8.953], [2.76, 8.645, 8.008], [6.511, 1.34, 9.73], [8.527, 5.117, 12.832], [8.089, 6.135, 5.371], [7.242, 4.876, 6.018], [4.502, -0.789, 15.641], [3.62, 2.736, 9.602], [3.221, 5.537, 16.728], [6.336, 0.711, 5.115], [5.529, 0.298, 17.83], [3.045, 8.241, 11.578], [6.229, 2.314, 7.154], [4.897, 1.79, 15.335], [2.11, 3.448, 9.743], [0.662, 1.818, 6.628], [0.393, 9.435, 6.021], [3.767, 2.085, 8.089], [6.037, 2.273, 5.557], [2.039, 2.406, 6.052], [8.977, 3.139, 7.826], [6.831, 1.205, 8.155], [1.753, 9.157, 11.624], [0.237, 0.528, 5.722], [6.647, 10.227, 7.534], [4.456, 2.57, 5.416], [3.451, 2.866, 6.672], [4.968, 0.423, 14.554], [1.895, 8.942, 5.58], [4.891, 5.561, 9.807], [9.952, 2.892, 6.543], [6.951, 3.549, 5.045], [3.434, 4.455, 6.954], [9.718, 8.455, 5.428], [8.378, 7.651, 5.963], [4.695, 3.945, 9.693], [2.821, -0.105, 17.609], [3.227, 8.516, 6.434], [2.087, 5.989, 12.765], [7.042, 3.354, 16.37], [1.828, 0.168, 12.292], [3.613, 6.975, 6.107], [4.138, 5.974, 11.138], [6.43, 5.998, 9.829], [6.135, 9.835, 6.037], [8.02, 5.715, 16.798], [0.512, 7.299, 8.873], [9.02, 0.96, 12.866], [0.296, 9.447, 7.634], [5.799, 5.492, 6.411], [7.773, 6.52, 10.516], [1.275, 9.474, 10.111], [1.063, -1.283, 22.437], [4.898, 7.471, 21.957], [6.83, 7.91, 15.601], [-0.306, -1.279, 23.909], [7.962, 0.692, 19.276], [8.9, 0.467, 23.537], [1.062, 5.717, 22.435], [8.9, 7.465, 23.539], [9.164, 8.745, 18.887], [7.582, 6.196, 12.079], [0.641, 8.554, 12.636], [2.214, 8.032, 15.704], [4.943, 5.72, 23.916], [8.218, 7.936, 17.17], [7.754, -1.283, 23.965], [4.526, 3.767, 19.926], [2.175, 0.467, 22.153], [7.365, 5.041, 18.684], [3.952, 1.661, 19.484], [6.806, 7.104, 18.445], [-0.305, 5.72, 23.91], [7.754, 2.218, 23.964], [3.647, 7.466, 23.54], [6.311, 5.717, 22.442], [2.677, 3.729, 19.099], [10.147, 3.973, 21.952], [10.335, -0.253, 13.517], [7.423, 0.467, 22.153], [0.983, 5.674, 20.305], [10.03, 7.788, 16.365], [5.885, 0.62, 19.747], [1.062, 2.217, 22.436], [2.284, 5.706, 18.408], [7.754, 5.716, 23.966], [4.943, -1.281, 23.914], [7.423, 3.968, 22.152], [0.529, -0.227, 15.323], [1.077, 9.133, 16.824], [7.425, 7.466, 22.153], [4.943, 2.219, 23.916], [3.647, 3.967, 23.542], [9.055, 5.847, 19.579], [8.584, 3.408, 18.858], [3.648, 0.466, 23.542], [5.281, 7.387, 19.68], [6.224, 5.588, 20.351], [10.148, 7.472, 21.953], [4.897, 3.972, 21.958], [3.822, 5.983, 19.642], [-0.306, 2.218, 23.908], [2.502, 2.218, 23.964], [4.468, 8.352, 17.944], [5.53, 4.115, 18.296], [9.841, 0.15, 19.781], [0.406, 0.437, 18.174], [6.312, -1.284, 22.442], [5.992, 9.193, 20.34], [0.632, 2.145, 20.094], [7.94, 4.772, 14.28], [2.502, -1.283, 23.964], [-0.103, 7.439, 19.837], [10.147, 0.472, 21.951], [2.176, 7.468, 22.149], [0.685, -1.261, 20.414], [8.899, 3.967, 23.538], [6.311, 2.218, 22.442], [4.896, 0.472, 21.958], [-0.278, 4.078, 19.718], [2.195, 2.621, 16.756], [2.502, 5.717, 23.963], [2.149, 1.718, 18.562], [2.175, 3.968, 22.151], [8.791, 3.768, 12.002], [4.144, 0.498, 13.168], [0.63, 6.931, 14.414], [9.006, 5.768, 9.71], [8.209, 1.672, 17.14], [1.292, 7.5, 18.389], [8.401, 1.878, 11.04], [7.545, -1.166, 14.827], [8.943, 8.869, 13.918], [4.467, 7.213, 15.645], [0.712, 3.555, 16.285], [8.106, -0.562, 16.439], [9.964, 5.794, 12.979], [6.463, -0.048, 14.081], [4.349, 7.145, 13.551], [9.894, 2.475, 16.163], [0.885, 4.581, 14.899], [4.484, 3.622, 16.351], [0.552, 4.505, 17.86], [6.159, 2.463, 20.408], [0.92, 4.075, 12.553]]}, "run_times": ["melt and quench of 2 cells with the learned potential PET-MAD, 64 runs (165 atoms): 3,140 to 6,475 s each on 4 vCPUs (AMD EPYC, Intel Xeon).", "r²SCAN relaxation in VASP, 128 runs (165 atoms): 1,196 to 7,557 s each on 16 vCPUs (AMD EPYC, Intel Xeon).", "HSE06 single point in VASP, 4 runs (165 atoms): 1,632 to 2,377 s each on 16 vCPUs (AMD EPYC)."]}